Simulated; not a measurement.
{"formula": "Zr2FeRh", "space_group": "P4/mmm", "property": "electric field gradients and quadrupole couplings", "method": {"name": "r²SCAN", "program": "dft", "known_error": "In our tests on 74 crystals, none a known magnet or with a U, 83 quadrupole couplings lay typically 10% from the measured ones, but small ones can be far off, and in four salts with nearly degenerate d orbitals Fe's Mössbauer splittings were mostly 1.6 to 3 times too large."}, "notes": ["The gradients are for atoms at rest. Vzz is the tensor's principal value of largest size. A coupling is the size of eQVzz/h, for the isotope's tabulated quadrupole moment Q (Stone, IAEA, INDC(NDS)-0833, 2021).", "The gradients are those of the magnetic state, whose order, uneven filling of the orbitals or slight distortion can give a site a gradient or an asymmetry that the structure's symmetry forbids. Where it makes a site's atoms differ, the largest is given. An NQR line leaves out the hyperfine field of that order, which would split it.", "The remaining notes are on the crystal's structure and ground state.", "r²SCAN puts the magnetic metals Cr, Fe and Co too low in energy beside many of their compounds, so one that has been made can seem unstable, most of all where that element is among its competing phases.", "r²SCAN can give a metal moments that are too large, or that the real one lacks, and can choose the wrong order."], "caution": "Some of these results are doubtful; see the notes after them.", "values": {"sites": {"Zr": {"Vzz_1e21_V_per_m2": 0.8, "asymmetry": 0.14, "Vzz_axis": "at right angles to c", "isotope": "91Zr", "quadrupole_coupling_size_MHz": 3.39, "highest_NQR_line_MHz": 1.01}, "Fe": {"Vzz_1e21_V_per_m2": -0.7, "asymmetry": 0.0}, "Rh": {"Vzz_1e21_V_per_m2": 4.08, "asymmetry": 0.0}}}, "structure": {"cell": {"a": 4.569, "c": 3.278}, "sites": [["Zr", "2e", 0, 0.5, 0.5], ["Fe", "1a", 0, 0, 0], ["Rh", "1c", 0.5, 0.5, 0]], "relaxed_in": "r²SCAN", "starting_structure": "a calculated one from the Alexandria database"}, "ground_state": {"method": "r²SCAN", "program": "dft", "energy_above_hull_meV_per_atom": 69, "magnetic_order": "antiferromagnetic"}, "notes_on_the_results": {"notes": ["At Zr, a coarser mesh of k-points changes the gradient by 9%.", "Among the atoms of Zr, Vzz lies along 2 different directions.", "At Fe and Rh, a coarser mesh of k-points may change the gradient by up to a quarter, or by 0.04 × 10²¹ V/m² where it is small."]}, "run_times": {"this_property": ["r²SCAN single point with electric field gradients, 2 runs (8 atoms, spin-polarised): 13 s (1,274 k-points) and 66 s (2,754 k-points) on 16 vCPUs."]}}